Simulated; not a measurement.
{"formula": "Al2Si2O5(OH)4", "space_group": "P1", "property": "electronic permittivity and Born charges", "method": {"name": "HSE06 perturbation theory, with the ions held, on the structure from r²SCAN+rVV10", "program": "dft", "known_error": "In our tests of HSE06 on 19 crystals without moments, the electronic permittivity was typically 2% from the measured one, and at worst 35% too low, but no tested crystal was molecular or hydrogen-bonded."}, "notes": ["The indices and the reflectance, at normal incidence, hold well below the gap and above the vibrations, and the polarisability is by Clausius and Mossotti's relation. A single permittivity is a mean over directions, and the single index and the reflectance follow from the mean electronic permittivity. The principal indices are listed lowest first, and the birefringence is their spread.", "Tensors have x along a and y in the plane of a and b, and a Born tensor is that of the atom at its site's listed position, with a row for each direction of the field. An element's sites are numbered in the structure's order.", "The structure's stability wasn't tested in HSE06.", "The remaining notes are on the crystal's structure and ground state.", "The gap in r²SCAN+rVV10 is typically 20 to 30% too narrow, by our tests."], "values": {"electronic_permittivity": 2.43, "refractive_index": 1.56, "principal_refractive_indices": [1.552, 1.558, 1.564], "birefringence": 0.012, "reflectance_below_the_gap": 0.048, "electronic_polarisability_Å3_per_formula_unit": 12.5, "electronic_permittivity_tensor": [[2.41, -0.01, 0], [-0.01, 2.42, 0], [0, 0, 2.45]], "born_charges_e": [{"site": "Al1", "mean": 2.87, "tensor": [[2.93, 0, 0.05], [-0.01, 2.96, 0.04], [0.16, 0.04, 2.73]]}, {"site": "Al2", "mean": 2.9, "tensor": [[3.0, -0.03, -0.05], [0.01, 2.99, -0.02], [-0.11, -0.13, 2.71]]}, {"site": "H1", "mean": 0.52, "tensor": [[0.39, 0.01, 0.06], [0.01, 0.42, 0.11], [0.08, 0.13, 0.76]]}, {"site": "H2", "mean": 0.4, "tensor": [[0.45, 0.03, -0.03], [0.03, 0.4, 0.06], [-0.02, 0.03, 0.36]]}, {"site": "H3", "mean": 0.51, "tensor": [[0.38, 0, 0.03], [0, 0.38, -0.07], [0.03, -0.07, 0.76]]}, {"site": "H4", "mean": 0.51, "tensor": [[0.4, 0, -0.09], [0, 0.38, 0], [-0.11, 0, 0.76]]}, {"site": "Si1", "mean": 3.21, "tensor": [[3.35, -0.07, 0.11], [0.1, 3.42, 0.02], [0.06, -0.01, 2.87]]}, {"site": "Si2", "mean": 3.22, "tensor": [[3.45, 0.08, -0.06], [-0.1, 3.38, -0.09], [-0.02, -0.06, 2.83]]}, {"site": "O1", "mean": -1.72, "tensor": [[-1.32, 0.01, -0.25], [0.03, -1.83, -0.06], [-0.24, 0, -2.0]]}, {"site": "O2", "mean": -1.4, "tensor": [[-1.52, -0.21, 0.12], [-0.23, -1.25, -0.1], [0.13, -0.14, -1.41]]}, {"site": "O3", "mean": -1.34, "tensor": [[-1.56, -0.23, 0.08], [-0.23, -1.29, -0.13], [0.05, -0.08, -1.15]]}, {"site": "O4", "mean": -1.41, "tensor": [[-1.14, -0.02, -0.13], [-0.02, -1.66, -0.06], [-0.19, -0.05, -1.43]]}, {"site": "O5", "mean": -1.7, "tensor": [[-2.15, 0.66, -0.06], [0.67, -1.49, -0.08], [-0.05, -0.13, -1.47]]}, {"site": "O6", "mean": -1.72, "tensor": [[-1.69, 0.24, 0.16], [0.22, -1.47, 0.19], [0.12, 0.21, -2.0]]}, {"site": "O7", "mean": -1.4, "tensor": [[-1.53, 0.22, 0.02], [0.21, -1.25, 0.12], [0.06, 0.17, -1.43]]}, {"site": "O8", "mean": -1.76, "tensor": [[-2.37, -0.75, -0.03], [-0.74, -1.52, 0.1], [-0.05, 0.08, -1.4]]}, {"site": "O9", "mean": -1.71, "tensor": [[-1.07, 0.05, 0.08], [0.06, -2.57, -0.04], [0.09, 0, -1.49]]}]}, "measured": ["Measured: refractive index 1.563 (kaolinite, at 589 nm).", "Measured: refractive index 1.56 (kaolinite, powder, china clay).", "Measured: refractive index 1.565 (kaolinite, at 589 nm, single listed index).", "Measured: size of the birefringence 0.005 (kaolinite, at 589 nm).", "Measured: size of the birefringence 0.007 (kaolin).", "Measured: size of the birefringence 0.006 (kaolin, at 589 nm)."], "structure": {"cell": {"a": 5.142, "b": 5.141, "c": 7.338, "alpha": 74.44, "beta": 84.5, "gamma": 60.2}, "sites": [["Al", "1a", 0, 0, 0], ["Al", "1a", 0.3291, 0.3293, 0.0018], ["H", "1a", 0.3462, 0.5685, 0.2603], ["H", "1a", 0.4642, 0.9179, 0.8512], ["H", "1a", 0.6849, 0.8898, 0.2617], ["H", "1a", 0.9601, 0.2766, 0.2491], ["Si", "1a", 0.0055, 0.8013, 0.6126], ["Si", "1a", 0.6626, 0.4582, 0.6145], ["O", "1a", 0.0407, 0.7251, 0.8386], ["O", "1a", 0.056, 0.2261, 0.1351], ["O", "1a", 0.2767, 0.1065, 0.848], ["O", "1a", 0.2909, 0.6099, 0.1299], ["O", "1a", 0.3264, 0.6326, 0.5183], ["O", "1a", 0.6609, 0.3451, 0.8401], ["O", "1a", 0.6753, 0.992, 0.13], ["O", "1a", 0.785, 0.703, 0.5422], ["O", "1a", 0.8609, 0.1721, 0.518]], "relaxed_in": "r²SCAN+rVV10", "starting_structure": "a measured one from the Crystallography Open Database"}, "ground_state": {"method": "r²SCAN+rVV10", "program": "dft", "energy_above_hull_meV_per_atom": 10, "magnetic_order": "none"}, "notes_on_the_results": {"notes": ["Light that passes straight through the layers has indices of 1.552 and 1.558, which differ by 0.006."]}, "run_times": {"this_property": ["HSE06 single point (17 atoms, 18 k-points): 9 s on 16 vCPUs (AMD EPYC).", "HSE06 DFPT permittivity and Born charges with their ground state (17 atoms, 18 k-points, further k-points of its own for the field's response): 43 s on 16 vCPUs (AMD EPYC).", "Together these used 14 vCPU-minutes."]}}